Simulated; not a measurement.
{"material": "amorphous La₆₄Ti₃₆ oxide", "nominal_atomic_percent": {"La": 23.88, "O": 62.69, "Ti": 13.43}, "how_its_cells_were_made": "The learned potential PET-MAD-S 1.6 cooled 6 melts of about 100 atoms (starting temperature 3500 to 4200 K) at 76 to 250 K/ps, with its pressure corrected to DFT's, to 45% of their starting temperature, and then to 300 K in a few ps. VASP, in r²SCAN+rVV10 without spin, then relaxed each glass's atoms and volume at 0 K. Springs kept the hot anions from pairing. So fast a quench leaves more disorder than a real glass has, and the composition may really crystallise or unmix.", "cell": "Number 5 of 6. One cell's values scatter about the glass's.", "atoms_in_the_cell": {"La": 24, "O": 62, "Ti": 13}, "structure": {"method": "A learned potential's quench, last relaxed in r²SCAN+rVV10 by our DFT code.", "cubic_cell_side_angstrom": 11.274, "positions_angstrom": {"La": [[0.34, 10.01, 6.78], [0.69, 6.65, 2.21], [8.87, 8.58, 1.23], [6.42, 6.4, 10.31], [9.68, 11.25, 9.86], [2.94, 8.51, 4.46], [6.45, 10.03, 4.75], [9.05, 6.99, 4.83], [9.03, 4.74, 7.62], [1.52, 10.92, 2.04], [3.41, 0.85, 5.65], [8.35, 0.98, 2.14], [3.24, 4.53, 4.42], [1.38, 6.19, 6.74], [3.83, 9.13, 8.22], [3.86, 1.05, 10.32], [0.8, 2.47, 7.96], [5.83, 6.13, 6.45], [5.25, 4.14, 1.58], [6.73, 3.03, 4.81], [10.44, 3.24, 4.19], [4.22, 8.69, 0.72], [2.85, 5.32, 10.26], [7.05, 2.98, 10.04]], "O": [[3.75, 6.6, 5.56], [5.69, 1.15, 5.85], [2.72, 4.79, 1.82], [7.97, 4.96, 5.57], [7.87, 2.24, 7.28], [7.82, 6.68, 2.52], [1.72, 0.5, 7.17], [8.12, 3.48, 2.76], [9.43, 6.61, 9.46], [8.98, 1.9, 11.24], [10.4, 7.34, 6.85], [4.55, 2.61, 3.36], [10.4, 8.27, 3.13], [11.0, 9.77, 0.3], [6.81, 7.64, 4.77], [5.3, 6.55, 1.38], [5.52, 5.34, 3.78], [2.62, 3.18, 6.47], [4.37, 9.72, 5.86], [4.96, 4.47, 10.61], [10.92, 3.9, 6.38], [6.74, 8.52, 0.19], [1.42, 6.28, 4.35], [9.56, 10.13, 5.56], [8.38, 9.92, 3.1], [10.22, 0.72, 7.61], [5.01, 8.56, 3.11], [6.97, 4.9, 8.6], [9.89, 6.08, 0.78], [0.67, 5.33, 8.86], [3.33, 0.09, 3.5], [5.09, 10.08, 10.14], [8.13, 10.69, 0.35], [7.47, 4.72, 0.5], [2.79, 3.02, 9.17], [2.25, 9.74, 10.08], [3.63, 5.36, 8.0], [8.18, 9.26, 9.27], [0.89, 7.09, 10.86], [7.82, 7.31, 7.37], [0.68, 4.36, 0.13], [4.27, 7.34, 9.88], [9.84, 3.98, 9.86], [2.16, 8.58, 2.04], [2.44, 1.94, 1.1], [0.19, 1.56, 10.23], [3.83, 11.02, 1.05], [1.46, 3.09, 3.57], [10.84, 9.18, 8.93], [7.05, 0.55, 9.42], [6.18, 0.42, 3.02], [10.05, 5.34, 3.31], [7.41, 10.89, 6.92], [10.89, 2.78, 1.73], [1.99, 8.37, 7.01], [5.06, 3.96, 6.17], [4.47, 0.13, 8.02], [5.46, 1.89, 0.71], [8.75, 1.49, 4.77], [0.83, 10.02, 4.42], [10.53, 0.2, 2.77], [5.32, 2.46, 8.52]], "Ti": [[1.54, 3.31, 1.74], [6.09, 0.89, 7.69], [9.21, 7.95, 8.26], [10.58, 2.8, 11.17], [0.72, 8.87, 10.36], [8.66, 5.13, 1.92], [10.21, 10.03, 3.85], [3.95, 3.62, 7.72], [5.98, 6.97, 3.08], [10.85, 5.59, 10.33], [6.89, 10.07, 10.35], [4.62, 0.97, 2.32], [8.74, 0.79, 6.5]]}}, "density": {"method": "The volume that VASP's r²SCAN+rVV10 gave after the learned potential's quench.", "known_error": "It was 4% from the measured density (root mean square) in 45 oxide glasses and dense films.", "g_per_cm3": 5.73}, "thermal_conductivity": {"method": "Calculated by the harmonic theory of Allen and Feldman, in r²SCAN+rVV10 without spin, by our plane-wave PAW DFT code. That relaxed the cell's atoms again at its volume, to 0.003 eV/Å, and found its force constants by perturbation theory, at 500 eV and Γ. They were interpolated to 4×4×4 wavevectors, with the long-ranged forces of the Born charges. A mode's diffusivity sums its couplings to the others by the heat flux, and we gave that sum's delta function a Gaussian's standard deviation of 0.96 meV, which is four spacings of the lower half of the modes. The modes have Bose–Einstein statistics, and the structure is frozen at every temperature. Anharmonicity, the long free paths of sound waves, any electrons' heat and a film's interfaces are left out.", "known_error": "It usually reads low, and it failed its check on films. For about 55 bulk oxide glasses at room temperature, it gave a median 0.8 of the measured value, and 0.65 to 1.1 for eight in ten. About a quarter of those were measured as diffusivities, which we multiplied by our own heat capacities. For 19 oxide and nitride films the median was 0.8 too, but that range was 0.5 to 1.6, and it predicted the changes between one laboratory's films no better than assuming none. In–Zn and In–Ga–Zn oxides read 0.45 to 0.75, and no oxide of Hf or Zr could be checked. Other temperatures are nearly unchecked, and the cold values can be much lower still, as Si₃N₄'s was at 100 K.", "at_300_k_w_per_m_k": 0.771, "along_x_y_and_z_at_300_k_w_per_m_k": [0.774, 0.736, 0.804], "by_temperature_w_per_m_k": {"100 K": 0.399, "150 K": 0.544, "200 K": 0.648, "250 K": 0.721, "300 K": 0.771, "400 K": 0.833, "500 K": 0.867, "600 K": 0.887}}, "dielectric_response": {"method": "Perturbation theory in r²SCAN+rVV10 by our DFT code, on a shifted 2×2×2 mesh, with the ions' part from the harmonic modes at Γ. One soft mode can dominate that part in a cell.", "known_error": "These weren't themselves checked against measurements. In 356 oxide cells both constants were a median 2% above those of a method in VASP, whose static constant erred by about 25% against measured oxides. That one was 1.6 to 1.8 times too high for five of nine films with much La or Zr, and only 0.4 to 0.6 of the four highest measured constants, those of Nb₂O₅, SrTa₂O₆, LaLuO₃ and a bismuth borate.", "electronic_dielectric_constant": 4.58, "static_dielectric_constant": 26.6, "mean_born_charges_e": {"La": 4.23, "O": -2.59, "Ti": 4.54}}, "notes_on_the_results": {"remarks": ["1 of the 6 melts showed Bragg peaks at first, and ended amorphous only when cooled again, faster."]}, "run_times": ["r²SCAN+rVV10 relaxation, perturbation theory with a field and Allen–Feldman sums in our DFT code (99 atoms): 585 s on 16 vCPUs (AMD EPYC)."]}